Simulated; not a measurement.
{"material": "amorphous In₅₅Ga₁₇Zn₁₇Si₁₁ oxide", "family": "amorphous oxide semiconductors", "design": {"base": "In", "second": "Ga", "second_percent": 17, "third": "Zn", "third_percent": 17, "fourth": "Si", "fourth_percent": 11}, "nominal_atomic_percent": {"Ga": 6.88, "In": 22.27, "O": 59.51, "Si": 4.45, "Zn": 6.88}, "method": "One cell of this glass, which learned potentials quenched from the melt and DFT then relaxed. One cell's values scatter about the glass's. Springs kept the hot anions from pairing. So fast a quench leaves more disorder than a real glass has, and the composition may really crystallise or unmix. VASP then calculated the cells in r²SCAN+rVV10 at one k-point, without spin. A cell counts as relaxed if no force is over 0.15 eV/Å. A learned potential proposes how the ions follow a strain or a field, and directions in which it slides are pinned. That can leave one cell's modulus a fifth too high. The moduli are Voigt's averages, an upper bound. Neighbours are counted within 1.32 times the cation's usual distance to its three nearest anions, and their means are over the cations. The mean bond length averages each kind of bond's median. The formation energy is from the elements' crystals and molecules, whose runs had their own cutoff and k-meshes, with no correction. The electrons' responses are plain r²SCAN's. The spectrum is of independent electrons on a finer mesh, with the empty bands raised by HSE06's shift. Tauc's line is fitted where α is 30,000 to 200,000 per cm, and no gap is given where it ends well below the cells' lowest transitions. The index is at 633 nm, from ε∞ in a finite field, with that spectrum's dispersion.", "check_against_measurements": {"summary": "Against measurements on dense films and bulk glasses of oxides and oxynitrides, this method's mean error, and its root-mean-square error in a change, were: density 1% low and 5% (45 cases); Young's modulus 18% low and 21% (29 cases); index 1% high and 3% (34 cases); dielectric constant κ 3% low and 37% (76 cases); Tauc gap 13% low and 23% (31 cases, and 1 with no value). Over amorphous materials of all sorts, they were 1% high and 2% for 50 bond lengths, and 1% high and 13% for 53 coordination numbers. No formation energy or thermal conductivity was compared.", "properties": {"density": {"bar": "met", "least_change_taken_as_resolved": "12%"}, "Young's modulus": {"bar": "missed, with an error in a change of 21% (23% among films), against a bar of 11% and 64% for predicting no change", "least_change_taken_as_resolved": "26%"}, "refractive index": {"bar": "missed, with an error in a change of 4.1% among films, against a bar of 3.5% and 19% for predicting no change", "least_change_taken_as_resolved": "7%"}, "dielectric constant κ": {"bar": "missed, with an error in a change of 37% (45% among films), against a bar of 15% and 90% for predicting no change", "least_change_taken_as_resolved": "57%"}, "mean bond length": {"bar": "missed, with an error in a change of 2.7% among films, against a bar of 2% and 22% for predicting no change", "least_change_taken_as_resolved": "4%"}, "mean coordination number": {"bar": "missed, with an error in a change of 13% (15% among films), against a bar of 10% and 69% for predicting no change", "least_change_taken_as_resolved": "17%"}}}, "atoms_in_the_cell": {"Ga": 7, "In": 21, "O": 59, "Si": 5, "Zn": 7}, "density_g_per_cm3": 6.052, "youngs_modulus_gpa": 112.343, "mean_coordination": 5.075, "mean_bond_length_angstrom": 2.046, "formation_energy_ev_per_atom": -1.975, "bulk_modulus_gpa": 113.799, "shear_modulus_gpa": 42.061, "failures": [], "structure_from_the_learned_potential": {"cubic_cell_side_angstrom": 10.705, "positions_angstrom": {"Ga": [[7.972, 8.516, 5.89], [0.994, 6.254, 7.948], [6.569, 3.397, 0.686], [7.159, 0.757, 2.769], [4.868, 7.543, 5.543], [2.937, 2.473, 5.591], [3.566, 4.842, 7.057]], "In": [[9.187, 8.015, 8.563], [7.456, 1.259, 5.773], [3.055, 1.145, 8.341], [2.661, 7.955, 2.672], [10.122, 2.238, 4.226], [0.811, 5.321, 4.533], [9.349, 4.084, 9.587], [6.156, 6.63, 1.379], [10.138, 9.76, 3.23], [7.087, 4.135, 3.476], [10.273, 6.812, 0.817], [3.435, 6.35, 10.396], [8.343, 4.974, 6.415], [1.386, 9.073, 10.483], [5.947, 3.309, 8.116], [6.562, 10.44, 8.496], [8.094, 9.287, 0.537], [1.417, 3.934, 1.518], [4.575, 9.794, 0.542], [10.048, 0.289, 7.842], [0.337, 3.14, 7.044]], "O": [[10.226, 2.278, 8.775], [1.26, 8.883, 4.05], [6.464, 8.054, 4.849], [2.593, 9.869, 1.457], [0.801, 6.62, 6.146], [10.221, 8.993, 1.208], [5.312, 5.471, 3.147], [3.967, 8.675, 4.313], [1.697, 1.49, 6.735], [8.223, 2.74, 0.084], [7.853, 7.555, 2.261], [3.979, 5.938, 5.41], [7.276, 10.016, 6.606], [2.404, 2.664, 9.709], [9.149, 8.23, 4.44], [7.263, 4.872, 1.466], [8.717, 10.013, 9.215], [7.875, 7.065, 7.177], [2.589, 5.803, 3.273], [8.825, 2.859, 2.684], [0.974, 3.546, 3.448], [0.03, 2.161, 0.996], [8.536, 0.571, 1.379], [3.124, 1.041, 4.374], [2.455, 9.071, 6.831], [6.259, 9.271, 10.122], [2.051, 4.129, 6.112], [7.198, 3.376, 5.409], [7.707, 4.518, 8.397], [5.333, 5.109, 7.428], [10.366, 4.978, 7.981], [1.733, 7.199, 0.835], [5.502, 6.234, 10.139], [1.137, 10.68, 9.165], [9.871, 9.125, 6.838], [5.198, 3.222, 10.219], [9.994, 4.082, 5.424], [4.382, 7.753, 1.394], [0.507, 0.754, 3.349], [8.525, 7.288, 10.392], [3.22, 2.197, 1.661], [4.444, 10.366, 7.835], [6.974, 1.616, 7.851], [10.194, 6.378, 2.952], [3.221, 4.388, 0.592], [8.044, 5.813, 4.398], [6.228, 10.004, 2.007], [4.049, 2.769, 7.168], [4.811, 7.841, 7.365], [3.285, 8.565, 9.448], [3.947, 3.568, 4.289], [0.43, 7.566, 9.146], [10.644, 4.85, 0.319], [4.133, 0.985, 10.29], [5.928, 0.784, 4.278], [6.218, 2.399, 2.235], [2.683, 5.758, 8.434], [8.531, 0.368, 4.005], [9.615, 1.564, 6.217]], "Si": [[9.149, 2.083, 1.284], [3.686, 8.908, 7.887], [3.952, 5.157, 3.95], [3.674, 2.641, 0.097], [8.744, 6.949, 3.486]], "Zn": [[2.702, 10.028, 5.083], [2.161, 0.783, 2.504], [4.574, 1.969, 3.3], [5.68, 9.545, 3.847], [0.791, 1.627, 10.085], [6.253, 6.497, 8.421], [0.697, 8.475, 5.891]]}}, "structure_relaxed_by_dft": {"cubic_cell_side_angstrom": 10.681, "positions_angstrom": {"Ga": [[7.959, 8.502, 5.881], [1.002, 6.248, 7.93], [6.567, 3.401, 0.66], [7.142, 0.764, 2.762], [4.855, 7.521, 5.523], [2.922, 2.464, 5.561], [3.571, 4.83, 7.027]], "In": [[9.162, 7.989, 8.55], [7.436, 1.249, 5.762], [3.042, 1.135, 8.311], [2.655, 7.936, 2.663], [10.101, 2.23, 4.237], [0.795, 5.306, 4.53], [9.331, 4.098, 9.586], [6.154, 6.622, 1.36], [10.109, 9.73, 3.223], [7.055, 4.121, 3.47], [10.252, 6.796, 0.824], [3.433, 6.345, 10.371], [8.303, 4.958, 6.411], [1.376, 9.058, 10.464], [5.938, 3.303, 8.07], [6.543, 10.414, 8.487], [8.067, 9.264, 0.543], [1.45, 3.955, 1.55], [4.558, 9.772, 0.539], [10.02, 0.295, 7.852], [0.337, 3.134, 7.046]], "O": [[10.199, 2.283, 8.778], [1.255, 8.855, 4.035], [6.46, 8.026, 4.825], [2.581, 9.85, 1.45], [0.804, 6.615, 6.129], [10.2, 8.973, 1.202], [5.303, 5.467, 3.129], [3.955, 8.657, 4.293], [1.685, 1.472, 6.705], [8.225, 2.725, 0.087], [7.85, 7.55, 2.257], [3.93, 5.931, 5.378], [7.225, 9.991, 6.591], [2.409, 2.668, 9.659], [9.146, 8.202, 4.44], [7.269, 4.871, 1.459], [8.689, 9.988, 9.21], [7.862, 7.038, 7.16], [2.569, 5.766, 3.228], [8.795, 2.842, 2.698], [0.983, 3.522, 3.468], [0.055, 2.167, 1.028], [8.539, 0.559, 1.385], [3.112, 1.036, 4.343], [2.439, 9.055, 6.815], [6.236, 9.228, 10.097], [2.034, 4.121, 6.101], [7.16, 3.362, 5.411], [7.68, 4.518, 8.404], [5.356, 5.109, 7.346], [10.344, 4.977, 7.981], [1.73, 7.177, 0.836], [5.493, 6.208, 10.109], [1.137, 10.668, 9.15], [9.831, 9.113, 6.832], [5.193, 3.213, 10.169], [9.958, 4.076, 5.432], [4.378, 7.738, 1.396], [0.5, 0.742, 3.365], [8.497, 7.253, 10.372], [3.202, 2.205, 1.649], [4.438, 10.346, 7.813], [6.971, 1.609, 7.842], [10.174, 6.348, 2.953], [3.234, 4.382, 0.576], [8.019, 5.788, 4.391], [6.219, 9.98, 1.987], [4.039, 2.764, 7.147], [4.799, 7.819, 7.349], [3.278, 8.553, 9.431], [3.943, 3.557, 4.266], [0.43, 7.558, 9.134], [10.628, 4.834, 0.348], [4.127, 0.984, 10.27], [5.905, 0.785, 4.267], [6.196, 2.4, 2.211], [2.697, 5.749, 8.413], [8.507, 0.348, 4.009], [9.585, 1.551, 6.22]], "Si": [[9.145, 2.075, 1.295], [3.676, 8.888, 7.866], [3.936, 5.144, 3.92], [3.673, 2.651, 0.084], [8.726, 6.926, 3.486]], "Zn": [[2.683, 10.007, 5.058], [2.13, 0.792, 2.473], [4.554, 1.954, 3.268], [5.67, 9.522, 3.835], [0.804, 1.644, 10.084], [6.26, 6.469, 8.402], [0.677, 8.469, 5.874]]}}, "run_times": ["melt and quench on the learned potential PET-MAD-S 1.6 (with VASP's single points, to correct its pressure), 6 runs (99 to 104 atoms): 1,850 to 4,842 s each on 16 vCPUs (AMD EPYC, Intel Xeon).", "r²SCAN+rVV10 relaxation in VASP, 6 runs (99 to 104 atoms): 979 to 3,939 s each on 16 vCPUs (AMD EPYC, Intel Xeon).", "r²SCAN response to a field in VASP, 4 runs (101 to 104 atoms): 1,531 to 2,788 s each on 16 vCPUs (AMD EPYC, Intel Xeon).", "r²SCAN+rVV10 force constants in VASP, 4 runs (101 to 104 atoms): 1,456 to 2,596 s each on 16 vCPUs (AMD EPYC, Intel Xeon).", "r²SCAN+rVV10 elastic constants in VASP, 6 runs (99 to 104 atoms): 2,246 to 3,737 s each on 16 vCPUs (AMD EPYC).", "HSE06 levels in VASP, 4 runs (101 to 104 atoms): 357 to 408 s each on 16 vCPUs (AMD EPYC).", "r²SCAN optical spectrum in VASP, 4 runs (101 to 104 atoms): 1,984 to 2,320 s each on 16 vCPUs (AMD EPYC)."]}